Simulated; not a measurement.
{"formula": "Cs2KMnF6", "space_group": "I4/mmm", "property": "relaxed structure and ground state", "method": {"name": "r²SCAN0", "program": "dft", "in_general": "The crystal is relaxed with density functional theory in a plane-wave PAW code, using r²SCAN0, a hybrid of r²SCAN with a quarter of exact exchange, with spin. DFT starts from a learned potential's guess (PET-MAD or PET-OMat) where that lies near the starting structure, and from the starting structure too where the guess goes far. A few collinear magnetic orders are tried wherever a moment survives, and the relaxation keeps the starting symmetry unless such an order lowers it. All this is at 0 K, for perfectly ordered crystals, without zero-point energy, spin–orbit coupling, a Hubbard U or long-range dispersion forces. Here r²SCAN relaxes each crystal first and searches its magnetic orders. r²SCAN0 then relaxes it again on a coarser k-mesh, and its energy is corrected to the usual mesh by the change that r²SCAN shows between the two. In HSE06, where we tested it, that leaves an error of about 2 meV per atom in an insulator, and up to 20 in a metal. Where both functionals give a crystal no moments and a gap of over 0.15 eV, and r²SCAN shows that the coarser mesh displaces its structure, that is corrected in the same way."}, "structure": {"cell": {"a": 6.267, "c": 9.283}, "sites": [["Cs", "4d", 0, 0.5, 0.25], ["K", "2a", 0, 0, 0], ["Mn", "2b", 0, 0, 0.5], ["F", "4e", 0, 0, 0.2755], ["F", "8h", 0.2903, 0.2903, 0]], "relaxed_in": "r²SCAN0", "starting_structure": "a calculated one from the Materials Project", "before_relaxation": {"space_group": "Fm-3m", "cell": {"a": 9.218}, "sites": [["Cs", "8c", 0.25, 0.25, 0.25], ["K", "4a", 0, 0, 0], ["Mn", "4b", 0.5, 0.5, 0.5], ["F", "24e", 0.2842, 0, 0]]}}, "values": {"volume_Å3_per_atom": 18.23, "density_g_per_cm3": 4.32, "formation_energy_eV_per_atom": -3.105, "band_gap_eV": 4.9, "least_direct_gap_eV": 4.93, "magnetic_order": "ferromagnetic", "net_spin_moment_μB_per_formula_unit": 4.0, "largest_atomic_spin_moment_μB": 3.32}, "notes_on_the_results": {"notes": ["Relaxed Cs₂KMnF₆: space group I4/mmm, 10 atoms in the primitive cell, 18.23 Å³ per atom, 4.32 g/cm³", "The crystal began in space group Fm-3m with 10 atoms in the primitive cell, and lost some of that symmetry.", "Neighbours: Cs has 12 F (4 at 3.14 and 8 at 3.23 Å) [distorted CsF₁₂ cuboctahedron]. K has 6 F (2 at 2.56 and 4 at 2.57 Å) [KF₆ octahedron]. Mn has 6 F (4 at 1.86 and 2 at 2.08 Å) [MnF₆ octahedron, uneven bonds]. F1 has 1 Mn at 2.08 Å, 1 K at 2.56 Å and 4 Cs at 3.14 Å. F2 has 1 Mn at 1.86 Å, 1 K at 2.57 Å and 4 Cs at 3.23 Å. The shortest Cs–K distance is 3.90 Å and Cs–Mn 3.90 Å.", "Formation energy: −3.105 eV per atom, from bcc Cs (space group Im-3m), bcc K (space group Im-3m), antiferromagnetic δ-Mn (space group Im-3m, not its usual form) and F₂ molecules.", "Magnetism: undecided, since r²SCAN0 can't rank its best parallel and opposed orders. The results here are for the one that is ferromagnetic, with a net moment of 4.00 μB per formula unit (μ₀M = 0.256 T). The moments within atomic spheres, whose radii are about 0.4 of each atom's shortest bond and so grow with it, are Mn 3.32, F1 0.06 μB. r²SCAN searched the magnetic orders from seven collinear starts, and its best with opposed spins was then relaxed in r²SCAN0 too. In r²SCAN0 that lies within 0.1 meV per Mn of parallel spins, which is too little to rank them. In r²SCAN itself, the best order with opposed spins lies within 0.1 meV per Mn of parallel spins.", "r²SCAN had relaxed the crystal to 18.44 Å³ per atom.", "Band gap (r²SCAN0): 4.90 eV, indirect, from the zone-boundary point k = (0.5, 0, 0.5) to the zone-boundary point k = (0.5, 0.5, 0). Both edges belong to the majority spin. The least direct gap within one spin is 4.93 eV, at the zone-boundary point k = (0.5, 0.5, 0.5). On this structure r²SCAN's gap is 1.19 eV, and its least direct gap within one spin is 1.20 eV. Here k is in the reciprocal axes of the conventional cell."]}, "run_times": {"this_calculation": ["The learned potential PET-OMat, first guess at the structure, which DFT may not use (10 atoms): 10 s on 4 vCPUs (Intel Xeon).", "r²SCAN single point, 16 runs (spin-polarised): from 5 s (10 atoms, 4×4×4 k-mesh) to 14 s (20 atoms, 64 k-points, light settings) on 4 vCPUs (AMD EPYC), summing to 2.1 min.", "r²SCAN single point, 4 runs (20 atoms, 100 k-points, spin-polarised): 7 to 13 s each on 16 vCPUs (AMD EPYC), summing to 37 s.", "r²SCAN relaxation, 3 runs (spin-polarised): from 6 s (10 atoms, 6×6×6 k-mesh, 5 steps) to 24 s (20 atoms, 64 k-points, 9 steps) on 16 vCPUs, summing to 38 s.", "r²SCAN0 single point, 2 runs (20 atoms, 16 k-points, spin-polarised): 29 to 43 s each on 16 vCPUs.", "PBEsol+U single point, 4 runs (20 atoms, 8 k-points, spin-polarised): 5 to 6 s each on 4 vCPUs (AMD EPYC), summing to 21 s.", "PBEsol+U search for the lowest filling of the orbitals, 2 runs (20 atoms, 8 k-points, spin-polarised, light settings): 8 s each on 4 vCPUs (AMD EPYC).", "r²SCAN0 single point, 2 runs (20 atoms, 16 k-points, spin-polarised): 78 s to 2.4 min each on 16 vCPUs.", "r²SCAN0 relaxation, 2 runs (20 atoms, 16 k-points, spin-polarised, 5 steps): 67 to 75 s each on 16 vCPUs (AMD EPYC).", "r²SCAN single point with band energies, 2 runs (10 atoms, 200 k-points, spin-polarised): 6 s (bands at 61 k-points) and 6 s (bands at 40 k-points) on 16 vCPUs.", "r²SCAN0 single point with band energies (10 atoms, 75 k-points, bands at 4 k-points, spin-polarised): 32 s on 16 vCPUs (Intel Xeon).", "Together these used 2.7 vCPU-hours."]}}